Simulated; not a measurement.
{"series": "on hydroxylated monoclinic HfO₂(001), with 7.6 bridging OH per nm²: first MMe₃ binds at O–H and loses Me as CH₄; and in this step the grafted group loses Me as CH₄ to another O–H", "what_changes": "the central atom M", "about": "These values are gathered from the members' own records, and the series may have further members that aren't given here. A pair of members is compared in the methods that have both. The methods disagree on it if two put it in opposite orders, each by more than any stated margin, and it's otherwise too close to tell if one is within that margin. Signs are counted likewise. A percentage is null where the mean size is within the margin. Agreement between methods doesn't show that they're right.", "quantities": [{"quantity": "the barrier from the lowest earlier minimum on the surface to the saddle, in eV", "methods_and_checks": ["Plane-wave PAW DFT on slabs in VASP 6.6.1, with no zero-point terms. A learned potential proposed the structures, r²SCAN+rVV10 converged them, and any other method is a single point on those. This sort of step missed our check against measurements. Against 4 measured apparent activation energies, of silanes with silica's OH and of water with Al–CH₃, with zero-point terms added, r²SCAN+rVV10 was off by 0.27 eV on average (31% of their mean size), and too low in 2. On the same structures the error was 0.26 eV (30%) in HSE06-D3(BJ), 0.28 eV (33%) in rev-vdW-DF2, 0.48 eV (56%) in RPBE. Of 5 differences over 0.3 eV between those cases, r²SCAN+rVV10 had the right sign in 3, and was off by 0.45 eV (55%) on average. One reference was measured in supercritical CO₂, and one is our slope through two measured rates. No barrier of a metal precursor, or on a nitride, was checked. As a rough test of energies, one molecule's ligand exchanges in r²SCAN+rVV10 released this share of a whole cycle's measured heat, which includes the film's condensation: 72% for Al₂O₃. These checks, and any counts of repeated searches, are from calculations in our DFT code, another code. On our DFT code's structures for 81 cases, VASP's barriers and energies differed from that code's by a mean 0.016 eV in r²SCAN+rVV10 (1.4% of their mean size), by 0.009 eV or less in HSE06-D3(BJ) and RPBE (under 1%), and by 0.031 eV in rev-vdW-DF2 (3%). In the 38 quickest of 64 cases that were repeated whole, r²SCAN+rVV10's values differed by a median 0.013 eV (1%). But three of those searches ended with another path or site, and had values up to fourfold, or 1.5 eV, apart. RPBE has no dispersion term, so can put a state that dispersion binds, as it does a large adsorbed molecule, far too high. The methods' agreement is therefore also counted without it."], "members": [{"member": "Al", "note": "Its own record lists a doubt.", "r²SCAN+rVV10": 0.67, "HSE06-D3(BJ)": 0.71, "rev-vdW-DF2": 0.63, "RPBE": 0.57}, {"member": "Ga", "note": "Its own record lists a doubt. Its step draws two distant sites together, and its energies may be far lower at a closer pair.", "r²SCAN+rVV10": 1.58, "HSE06-D3(BJ)": 1.65, "rev-vdW-DF2": 1.51, "RPBE": 1.46}, {"member": "In", "r²SCAN+rVV10": 1.15, "HSE06-D3(BJ)": 1.2, "rev-vdW-DF2": 1.1, "RPBE": 1.06}], "agreement": {"margin": 0.03, "all methods but RPBE": {"on_each_member's_sign": {"agree": 3, "disagree": 0}, "on_each_pair's_order": {"agree": 3, "disagree": 0}}, "all methods": {"on_each_member's_sign": {"agree": 3, "disagree": 0}, "on_each_pair's_order": {"agree": 3, "disagree": 0}}, "HSE06-D3(BJ) against r²SCAN+rVV10": {"on_each_member's_sign": {"agree": 3, "disagree": 0}, "on_each_pair's_order": {"agree": 3, "disagree": 0}, "mean_difference": 0.0533, "mean_absolute_difference_as_percent_of_the_mean_size": 4.7, "mean_absolute_difference_in_changes_between_members_as_percent_of_their_mean_size": 3.3}, "rev-vdW-DF2 against r²SCAN+rVV10": {"on_each_member's_sign": {"agree": 3, "disagree": 0}, "on_each_pair's_order": {"agree": 3, "disagree": 0}, "mean_difference": -0.0533, "mean_absolute_difference_as_percent_of_the_mean_size": 4.7, "mean_absolute_difference_in_changes_between_members_as_percent_of_their_mean_size": 3.3}, "RPBE against r²SCAN+rVV10": {"on_each_member's_sign": {"agree": 3, "disagree": 0}, "on_each_pair's_order": {"agree": 3, "disagree": 0}, "mean_difference": -0.103, "mean_absolute_difference_as_percent_of_the_mean_size": 9.1, "mean_absolute_difference_in_changes_between_members_as_percent_of_their_mean_size": 3.3}}}, {"quantity": "the largest rise on the whole way from the reactants to the products, any desorption included, in eV", "methods_and_checks": ["Plane-wave PAW DFT on slabs in VASP 6.6.1, with no zero-point terms. A learned potential proposed the structures, r²SCAN+rVV10 converged them, and any other method is a single point on those. This sort of step missed our check against measurements. Against 4 measured apparent activation energies, of silanes with silica's OH and of water with Al–CH₃, with zero-point terms added, r²SCAN+rVV10 was off by 0.27 eV on average (31% of their mean size), and too low in 2. On the same structures the error was 0.26 eV (30%) in HSE06-D3(BJ), 0.28 eV (33%) in rev-vdW-DF2, 0.48 eV (56%) in RPBE. Of 5 differences over 0.3 eV between those cases, r²SCAN+rVV10 had the right sign in 3, and was off by 0.45 eV (55%) on average. One reference was measured in supercritical CO₂, and one is our slope through two measured rates. No barrier of a metal precursor, or on a nitride, was checked. As a rough test of energies, one molecule's ligand exchanges in r²SCAN+rVV10 released this share of a whole cycle's measured heat, which includes the film's condensation: 72% for Al₂O₃. These checks, and any counts of repeated searches, are from calculations in our DFT code, another code. On our DFT code's structures for 81 cases, VASP's barriers and energies differed from that code's by a mean 0.016 eV in r²SCAN+rVV10 (1.4% of their mean size), by 0.009 eV or less in HSE06-D3(BJ) and RPBE (under 1%), and by 0.031 eV in rev-vdW-DF2 (3%). In the 38 quickest of 64 cases that were repeated whole, r²SCAN+rVV10's values differed by a median 0.013 eV (1%). But three of those searches ended with another path or site, and had values up to fourfold, or 1.5 eV, apart. RPBE has no dispersion term, so can put a state that dispersion binds, as it does a large adsorbed molecule, far too high. The methods' agreement is therefore also counted without it."], "members": [{"member": "Al", "note": "Its own record lists a doubt.", "r²SCAN+rVV10": 0.67, "HSE06-D3(BJ)": 0.71, "rev-vdW-DF2": 0.63, "RPBE": 0.57}, {"member": "Ga", "note": "Its own record lists a doubt. Its step draws two distant sites together, and its energies may be far lower at a closer pair.", "r²SCAN+rVV10": 1.58, "HSE06-D3(BJ)": 1.65, "rev-vdW-DF2": 1.51, "RPBE": 1.46}, {"member": "In", "r²SCAN+rVV10": 1.15, "HSE06-D3(BJ)": 1.2, "rev-vdW-DF2": 1.1, "RPBE": 1.06}], "agreement": {"margin": 0.03, "all methods but RPBE": {"on_each_member's_sign": {"agree": 3, "disagree": 0}, "on_each_pair's_order": {"agree": 3, "disagree": 0}}, "all methods": {"on_each_member's_sign": {"agree": 3, "disagree": 0}, "on_each_pair's_order": {"agree": 3, "disagree": 0}}, "HSE06-D3(BJ) against r²SCAN+rVV10": {"on_each_member's_sign": {"agree": 3, "disagree": 0}, "on_each_pair's_order": {"agree": 3, "disagree": 0}, "mean_difference": 0.0533, "mean_absolute_difference_as_percent_of_the_mean_size": 4.7, "mean_absolute_difference_in_changes_between_members_as_percent_of_their_mean_size": 3.3}, "rev-vdW-DF2 against r²SCAN+rVV10": {"on_each_member's_sign": {"agree": 3, "disagree": 0}, "on_each_pair's_order": {"agree": 3, "disagree": 0}, "mean_difference": -0.0533, "mean_absolute_difference_as_percent_of_the_mean_size": 4.7, "mean_absolute_difference_in_changes_between_members_as_percent_of_their_mean_size": 3.3}, "RPBE against r²SCAN+rVV10": {"on_each_member's_sign": {"agree": 3, "disagree": 0}, "on_each_pair's_order": {"agree": 3, "disagree": 0}, "mean_difference": -0.103, "mean_absolute_difference_as_percent_of_the_mean_size": 9.1, "mean_absolute_difference_in_changes_between_members_as_percent_of_their_mean_size": 3.3}}}, {"quantity": "the reaction energy, in eV", "methods_and_checks": ["Plane-wave PAW DFT on slabs in VASP 6.6.1, with no zero-point terms. A learned potential proposed the structures, r²SCAN+rVV10 converged them, and any other method is a single point on those. This sort of step missed our check against measurements. Against 4 measured apparent activation energies, of silanes with silica's OH and of water with Al–CH₃, with zero-point terms added, r²SCAN+rVV10 was off by 0.27 eV on average (31% of their mean size), and too low in 2. On the same structures the error was 0.26 eV (30%) in HSE06-D3(BJ), 0.28 eV (33%) in rev-vdW-DF2, 0.48 eV (56%) in RPBE. Of 5 differences over 0.3 eV between those cases, r²SCAN+rVV10 had the right sign in 3, and was off by 0.45 eV (55%) on average. One reference was measured in supercritical CO₂, and one is our slope through two measured rates. No barrier of a metal precursor, or on a nitride, was checked. As a rough test of energies, one molecule's ligand exchanges in r²SCAN+rVV10 released this share of a whole cycle's measured heat, which includes the film's condensation: 72% for Al₂O₃. These checks, and any counts of repeated searches, are from calculations in our DFT code, another code. On our DFT code's structures for 81 cases, VASP's barriers and energies differed from that code's by a mean 0.016 eV in r²SCAN+rVV10 (1.4% of their mean size), by 0.009 eV or less in HSE06-D3(BJ) and RPBE (under 1%), and by 0.031 eV in rev-vdW-DF2 (3%). In the 38 quickest of 64 cases that were repeated whole, r²SCAN+rVV10's values differed by a median 0.013 eV (1%). But three of those searches ended with another path or site, and had values up to fourfold, or 1.5 eV, apart. RPBE has no dispersion term, so can put a state that dispersion binds, as it does a large adsorbed molecule, far too high. The methods' agreement is therefore also counted without it."], "members": [{"member": "Al", "note": "Its own record lists a doubt.", "r²SCAN+rVV10": -0.85, "HSE06-D3(BJ)": -0.85, "rev-vdW-DF2": -0.95, "RPBE": -1.63}, {"member": "Ga", "note": "Its own record lists a doubt. Its step draws two distant sites together, and its energies may be far lower at a closer pair.", "r²SCAN+rVV10": -0.32, "HSE06-D3(BJ)": -0.26, "rev-vdW-DF2": -0.36, "RPBE": -0.79}, {"member": "In", "r²SCAN+rVV10": -0.01, "HSE06-D3(BJ)": 0.01, "rev-vdW-DF2": -0.13, "RPBE": -0.68}], "agreement": {"margin": 0.03, "all methods but RPBE": {"on_each_member's_sign": {"agree": 2, "disagree": 0, "too_close_to_tell": 1}, "on_each_pair's_order": {"agree": 3, "disagree": 0}}, "all methods": {"on_each_member's_sign": {"agree": 2, "disagree": 0, "too_close_to_tell": 1}, "on_each_pair's_order": {"agree": 3, "disagree": 0}}, "HSE06-D3(BJ) against r²SCAN+rVV10": {"on_each_member's_sign": {"agree": 2, "disagree": 0, "too_close_to_tell": 1}, "on_each_pair's_order": {"agree": 3, "disagree": 0}, "mean_difference": 0.0267, "mean_absolute_difference_as_percent_of_the_mean_size": 6.8, "mean_absolute_difference_in_changes_between_members_as_percent_of_their_mean_size": 7.1}, "rev-vdW-DF2 against r²SCAN+rVV10": {"on_each_member's_sign": {"agree": 2, "disagree": 0, "too_close_to_tell": 1}, "on_each_pair's_order": {"agree": 3, "disagree": 0}, "mean_difference": -0.0867, "mean_absolute_difference_as_percent_of_the_mean_size": 22.0, "mean_absolute_difference_in_changes_between_members_as_percent_of_their_mean_size": 9.5}, "RPBE against r²SCAN+rVV10": {"on_each_member's_sign": {"agree": 2, "disagree": 0, "too_close_to_tell": 1}, "on_each_pair's_order": {"agree": 3, "disagree": 0}, "mean_difference": -0.64, "mean_absolute_difference_as_percent_of_the_mean_size": 162.7, "mean_absolute_difference_in_changes_between_members_as_percent_of_their_mean_size": 36.9}}}]}